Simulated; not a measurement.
{"formula": "Ca2BiFeO6", "space_group": "C2/m", "property": "surface energy and band edges", "of": {"face": "(0 0 1)", "termination": "half a plane of O, with half a plane of Bi at 0.67 Å, half a plane of O at 1.34 Å and Ca at 1.94 Å beneath it as cut"}, "method": {"name": "r²SCAN+U (U = 2.5 eV on Fe) on a slab", "program": "dft"}, "notes": ["The cut isn't flat, but goes round some atoms.", "The cut breaks 11.1 Ca–O (2.32 to 2.91 Å), 7.4 Bi–O (2.09 Å) and 3.7 Fe–O (2.05 Å) bonds per nm², for the two new faces together.", "With a U, the d or f electrons at a face may have several states, and no other was sought.", "The slab is bare and stoichiometric. A learned potential (PET-OMat) chose its cut and starting positions, from which r²SCAN+U relaxed it.", "The values leave out spin–orbit coupling.", "The remaining notes are on the crystal's structure and ground state.", "In our tests on oxides, the gap in r²SCAN with a U missed measured ones by 0.5 eV on average, and was about as often too wide as too narrow.", "r²SCAN+U can choose the wrong magnetic order, or give one to a crystal that really has none."], "caution": "Some of these results are doubtful; see the notes after them.", "structure": {"cell": {"a": 9.647, "b": 5.623, "c": 5.609, "beta": 124.72}, "sites": [["Ca", "4i", 0.2482, 0, 0.7254], ["Bi", "2a", 0, 0, 0], ["Fe", "2d", 0, 0.5, 0.5], ["O", "4i", 0.255, 0, 0.1455], ["O", "8j", 0.0616, 0.255, 0.3178]], "relaxed_in": "r²SCAN+U (U = 2.5 eV on Fe)", "starting_structure": "a calculated one from the Alexandria database", "slab": {"atoms": 60, "thickness_A": 13.8, "surface_cell": {"a": 5.59, "b": 9.71, "gamma": 89.5}}}, "values": {"surface_energy_J_per_m2": null, "ionisation_energy_eV": null, "electron_affinity_eV": null}, "ground_state": {"method": "r²SCAN+U", "program": "dft", "energy_above_hull_meV_per_atom": 19, "magnetic_order": "antiferromagnetic"}, "notes_on_the_results": {"notes": ["More than 3.5 Å below the face, neighbouring atoms move 0.5 Å against each other as the slab relaxes, so it may no longer be a piece of this crystal. So its figures are unreliable, and none is given as a value."], "on_the_method": {"known_error": "None applies, since it gives no value."}}, "run_times": {"this_property": ["The learned potential PET-OMat, first guess at the structure, which DFT may not use (20 atoms): 7 s on 4 vCPUs (AMD EPYC).", "The learned potential PET-OMat, screening and relaxations of candidate slabs, 5 runs: from 61 s (at most 96 atoms, 1 face) to 12 min (at most 200 atoms, 4 faces) on 16 vCPUs, summing to 24 min.", "r²SCAN+U relaxation in a fixed cell, 7 runs (spin-polarised, cell with vacuum): from 68 s (60 atoms, 6 k-points, 6 steps) to 5.8 min (100 atoms, 12 k-points, 9 steps) on 16 vCPUs (AMD EPYC), summing to 17 min.", "r²SCAN+U single point, 16 runs (spin-polarised): from 14 s (20 atoms, 72 k-points) to 9.6 min (100 atoms, 60 k-points, cell with vacuum) on 16 vCPUs, summing to 33 min.", "r²SCAN+U single point with band energies, 4 runs (spin-polarised): from 8 s (20 atoms, 36 k-points, bands at 1 k-point) to 7.0 min (100 atoms, 12 k-points, bands at 22 k-points, cell with vacuum) on 16 vCPUs (AMD EPYC), summing to 18 min.", "HSE06 single point with band energies (20 atoms, 36 k-points, bands at 4 k-points, spin-polarised): 40 s on 16 vCPUs (AMD EPYC).", "HSE06 single point, 2 runs (spin-polarised, cell with vacuum): 3.5 min (40 atoms, 9 k-points) and 4.2 min (60 atoms, 6 k-points) on 16 vCPUs (AMD EPYC).", "Together these used 27 vCPU-hours.", "These runs were for 5 cuts of its faces together."]}}